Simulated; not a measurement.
{"formula": "KTaCl6", "space_group": "C2/c", "property": "effective masses", "method": {"name": "r²SCAN+rVV10 without spin–orbit coupling or phonons, as the bare bands' conductivity masses, averaged over each edge's carriers at 300 K", "program": "The DFT code and BoltzTraP2 26.3.1", "known_error": "We have no test on bands as narrow as its holes', whose masses depend strongly on the functional, and whose real carriers often hop as small polarons, while in our tests the electrons' masses of 12 semiconductors were 8% off HSE06's."}, "notes": ["A carrier's mass is the harmonic mean over directions.", "The distance to the next band is the least at one k-point, among the states within 0.1 eV of the edge.", "Spin–orbit coupling on its heavy atoms can change the masses markedly.", "Coordinates of k are in the reciprocal axes of the conventional cell.", "The remaining notes are on the crystal's structure and ground state.", "The gap of a halide in r²SCAN+rVV10 is typically 25 to 35% too narrow, by our tests."], "structure": {"cell": {"a": 11.735, "b": 6.111, "c": 11.823, "beta": 101.77}, "sites": [["K", "4e", 0, 0.09, 0.25], ["Ta", "4c", 0.25, 0.25, 0], ["Cl", "8f", 0.0767, 0.4033, 0.8933], ["Cl", "8f", 0.1453, 0.0649, 0.5319], ["Cl", "8f", 0.2132, 0.4077, 0.1709]], "relaxed_in": "r²SCAN+rVV10", "starting_structure": "a calculated one from the Materials Project"}, "values": {"electron_mass_mₑ": 2.6, "electron_masses_by_direction_mₑ": {"along b": 2.3, "at 4° from c": 2.5, "at 4° from the normal to the bc plane": 3.2}, "electron_density_of_states_mass_mₑ": 3.4, "effective_density_of_conduction_states_at_300_K_per_cm3": 1.6e+20, "conduction_bottom_at": "zone-boundary point k = (0.5, 0.5, −0.5)", "distance_to_the_next_conduction_band_eV": 0.0, "hole_mass_mₑ": 5.4, "hole_masses_by_direction_mₑ": {"normal to the bc plane": 3.5, "along c": 6.8, "along b": 7.9}, "hole_density_of_states_mass_mₑ": 14, "effective_density_of_valence_states_at_300_K_per_cm3": 1.2e+21, "valence_top_at": "near k = (0.17, 0.21, −0.42)", "distance_to_the_next_valence_band_eV": 0.0}, "ground_state": {"method": "r²SCAN+rVV10", "program": "dft", "energy_above_hull_meV_per_atom": 0, "magnetic_order": "none"}, "notes_on_the_results": {"notes": ["The valence band comes within 0.02 eV of its top at the zone-boundary point k = (0.5, 0.5, −0.5) too."]}, "run_times": {"this_property": ["r²SCAN+rVV10 single point with band energies, 6 runs (16 atoms, 24 k-points): from 13 s (bands at 44 k-points) to 29 s (bands at 320 k-points) on 16 vCPUs, summing to 2.1 min.", "r²SCAN+rVV10 single point with band energies (16 atoms, 24 k-points, bands at 1 k-point): 9 s on 4 vCPUs (Intel Xeon).", "BoltzTraP2, band interpolation and Boltzmann transport (16 atoms, 16 bands, 635 irreducible k-points): 29 s on 4 vCPUs (Intel Xeon).", "Together these used 36 vCPU-minutes."]}}